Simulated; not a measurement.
{"formula": "Sc3PN", "space_group": "Cmcm", "property": "magnetic moments under pressure", "method": {"name": "r²SCAN, from cells of slightly less and more volume with the shape and atoms relaxed, at 0 K", "program": "dft", "known_error": "In our tests of r²SCAN on three strongly magnetic metals, the net moment's fall with pressure was within 12% of the measured one in two of them, but three times too small in YFe₂, and in 29 crystals whose d ln m/d ln V was 1 or more, another meta-GGA found no magnetic order in half, and typically differed by a factor of two in the rest."}, "caution": "Some of these results are doubtful; see the notes after them.", "structure": {"cell": {"a": 3.464, "b": 10.921, "c": 8.338}, "sites": [["Sc", "4c", 0, 0.0616, 0.25], ["Sc", "8f", 0, 0.3715, 0.0528], ["P", "4c", 0, 0.7466, 0.25], ["N", "4a", 0, 0, 0]], "relaxed_in": "r²SCAN", "starting_structure": "a calculated one, made by putting other elements into a structure from the Materials Project or the Crystallography Open Database and relaxing it with the learned potential PET-OMat"}, "values": {"log_moment_slope_with_log_volume": null, "hydrostatic_bulk_modulus_GPa": 123}, "ground_state": {"method": "r²SCAN", "program": "dft", "energy_above_hull_meV_per_atom": 49, "magnetic_order": "ferromagnetic", "kind_of_order_is_decided_in_this_method": false}, "notes_on_the_results": {"notes": ["With 2% less and more volume (steps of 0.02 in ln V), and the shape and atoms relaxed, in the same magnetic order, the pressure changes by +2.58 and −2.35 GPa, which is a bulk modulus of 123 GPa. Each 1% of volume changes a by 0.32%, b by 0.43% and c by 0.25%.", "The integral of the spin density's size, which is 0.09 μB per atom, changes by +1.94% when squeezed and by −6.13% when stretched. Those make no single slope, as where the spin state changes. The squeezed side alone gives a d ln m/d ln V of −0.97 and the stretched side −3.06, and neither counts as a result.", "The remaining notes are on the crystal's structure and ground state.", "The magnetic order is undecided, since the lowest states are too close to rank with confidence. DFT often gives a metal weak moments that the real one lacks, so this one's may not be real."]}, "run_times": {"this_property": ["r²SCAN relaxation in a fixed cell, 6 runs (10 atoms, 576 k-points, spin-polarised): from 29 s (2 steps) to 80 s (4 steps) on 16 vCPUs, summing to 4.1 min."]}}